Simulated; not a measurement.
{"material": "amorphous SiO₂/largely crystalline HfO₂ with an oxide layer of 50% B and 50% Ra", "family": "dipole layers between amorphous silica and largely crystalline hafnia", "design": {"dopant": "Ra", "codopant": "B", "share": 50}, "added_cations_1e14_per_cm2": {"B": 3.63, "Ra": 3.63}, "method": "Learned potentials made this structure. NEP89 quenched the two films, and PET-MAD relaxed them, and then, with every mass set to 25 u, melted the middle of the stack at 5000 K, held it at 3200 K for 4.5 ps, cooled it to 1400 K in 9 ps and then to 100 K, and relaxed it. r²SCAN at 500 eV (PAW, Γ point, dipole correction) then relaxed it for up to 12 steps, towards 0.12 eV/Å. Atoms tagged 0 stayed where the potentials put them, and those tagged 2 moved as one body. The undoped stacks' and crystalline oxides' values were calculated beforehand in the DFT code, with the same PAW files. A threshold shift is the vacuum step of a blank, which is the same stack with a layer of HfO₂, less this stack's.", "check_against_measurements": "This method missed its check: for six elements, differences between mean shifts were 0.32 V off, where 0.25 was allowed and predicting no change gives 0.44. That supports a large change's direction, and not its size. The other quantities are unchecked. No measured shift was compared for B. No measured shift was compared for Ra.", "limits": "There is no silicon channel, gate metal or fixed charge, and the layer was put at the interface by hand. The potentials have no explicit long-range electrostatics. PET-MAD's energies favour large dipoles more than r²SCAN's do, so it probably exaggerates differences between layers. The slab's free faces can set its gap. The melt's height is fixed by an assumed volume for each oxide, which the added thickness mostly repeats.", "note": "This is one small glass. Its step scatters from glass to glass by 0.6 to 1.2 V, depending on the layer, so only the mean of many is a prediction. A state's shares are as the DFT code divides it among the atoms, and another division would give other shares.", "zero_of_the_shifts": "The blank only adds HfO₂ to HfO₂, which should shift nothing, yet its vacuum step lies 0.26 ± 0.05 V from that of the stack with no layer, for an unknown cause. So the zero of these shifts is unsure by about that much, and those from the blank were mostly more negative than the measured ones.", "threshold_shift_of_all_cells_V": {"mean": -0.933, "standard_error": 0.08, "cells": 128, "mean_from_the_stack_with_no_layer": -0.669}, "r2SCAN": {"vacuum_step_hafnia_less_silica_eV": -1.19, "slab_gap_eV": 4.015, "highest_filled_state_shares": {"O": 0.93, "Si": 0.01, "Hf": 0.05, "B": 0.0, "Ra": 0.02}, "lowest_empty_state_shares": {"O": 0.4, "Si": 0.0, "Hf": 0.6, "B": 0.0, "Ra": 0.0}, "threshold_shift_V": -0.506, "largest_force_left_eV_per_angstrom": 0.074, "dopants": {"B": {"effective_coordination_number": 2.92, "oxygen_bond_angstrom": 1.374, "share_of_its_oxygens_on_Si": 0.36, "share_of_its_oxygens_on_Hf": 0.45}, "Ra": {"effective_coordination_number": 6.03, "oxygen_bond_angstrom": 2.825, "share_of_its_oxygens_on_Si": 0.22, "share_of_its_oxygens_on_Hf": 0.7}}, "Si_O_Si_bridges": 45, "oxygens_on_one_Si": 6, "O_O_bonds": 0}, "structure_from_the_learned_potentials": {"cell_angstrom": [10.5, 10.5, 29.0], "elements": "O O O O O Si Si O O O O O O O Si O O Si O O O Si Si Si Si O O Si O O O Si O Si O O O O O O O Si O O O Si O Si O O Si Si O O Si O Si O O Si Si O O O Si O Si O O Si O Si O O O O Hf Hf O Hf Hf O O O O O O O O Hf O O Hf Hf O Hf O Hf Hf O O O Hf O Hf Hf O Hf O Hf O O O O Hf O Hf Hf O Hf O Hf O Hf O O O O O O O O O O O O O O O Hf Hf Hf O O B O O O B O O Ra B O Ra O Ra B Ra O O O", "tags": "000100001100000111100001011101001111100100100110101111101101001110011110211212212211111222212122211111211222112122121222111211122212112221212112111111111111111111", "positions_angstrom": [[8.595, 2.858, 5.021], [7.49, 2.323, 7.331], [4.572, 2.184, 7.615], [3.624, 5.411, 13.737], [8.938, 7.068, 8.272], [7.246, 3.088, 5.922], [4.482, 1.883, 6.026], [7.182, 4.684, 6.204], [10.015, 4.107, 11.328], [5.172, 10.279, 9.634], [0.291, 10.341, 7.685], [3.583, 8.041, 5.569], [9.866, 8.601, 5.979], [5.073, 6.066, 6.133], [10.054, 2.414, 5.623], [1.228, 5.619, 9.744], [2.049, 4.371, 11.947], [4.036, 2.704, 9.04], [5.606, 1.381, 11.917], [5.875, 2.416, 5.342], [7.478, 7.368, 6.171], [3.532, 6.531, 6.173], [8.811, 2.454, 8.253], [4.392, 6.761, 13.259], [6.568, 6.095, 6.708], [8.648, 3.712, 9.189], [3.124, 1.322, 9.378], [5.818, 2.889, 11.375], [2.935, 6.519, 7.694], [5.464, 2.801, 9.819], [10.207, 0.818, 5.285], [3.209, 9.513, 6.157], [3.016, 2.88, 13.995], [9.64, 7.098, 12.996], [5.064, 8.171, 18.255], [2.466, 9.7, 13.04], [9.029, 1.157, 9.178], [2.65, 5.409, 5.359], [6.499, 6.269, 8.329], [7.361, 3.409, 11.554], [4.184, 0.282, 5.781], [2.167, 3.931, 5.9], [3.452, 4.232, 9.354], [8.343, 9.506, 7.798], [10.048, 2.59, 7.233], [7.721, 6.726, 9.307], [4.716, 3.81, 12.106], [9.527, 10.202, 8.695], [8.092, 5.713, 10.489], [0.786, 3.398, 5.197], [3.313, 3.978, 12.894], [3.327, 9.034, 11.917], [9.706, 9.388, 10.075], [2.867, 9.327, 10.368], [0.799, 5.117, 11.26], [2.064, 4.099, 7.535], [3.558, 10.207, 9.186], [3.478, 7.389, 12.105], [1.741, 9.798, 5.561], [8.513, 4.182, 10.71], [8.673, 8.107, 7.003], [3.147, 9.31, 7.759], [8.26, 6.234, 13.143], [4.946, 9.433, 12.086], [5.792, 10.449, 11.155], [3.262, 2.797, 5.496], [2.335, 5.307, 8.605], [7.427, 8.028, 10.221], [7.404, 10.246, 11.302], [8.424, 9.036, 11.008], [0.281, 6.429, 12.081], [0.245, 10.005, 6.095], [3.898, 2.7, 23.912], [4.92, 4.169, 18.135], [6.014, 2.214, 16.158], [1.456, 2.699, 23.973], [8.806, 0.986, 19.835], [2.606, 4.449, 23.547], [9.106, 7.948, 21.959], [0.981, 9.892, 18.45], [0.017, 6.198, 22.449], [9.147, 9.704, 23.909], [4.684, 6.13, 20.294], [2.093, 4.547, 18.665], [10.283, 7.319, 14.497], [5.034, 9.748, 20.326], [5.063, 2.652, 20.239], [9.146, 2.703, 23.911], [6.705, 2.701, 23.966], [2.605, 0.948, 23.546], [6.386, 0.951, 22.148], [7.845, 6.203, 19.542], [7.852, 4.45, 23.54], [3.807, 4.302, 19.847], [1.456, 9.697, 23.972], [0.019, 2.7, 22.443], [9.108, 0.957, 21.955], [1.072, 2.683, 18.75], [3.6, 0.894, 19.846], [9.951, 4.43, 18.187], [0.892, 6.246, 16.366], [4.935, 0.867, 18.302], [2.605, 7.947, 23.549], [7.513, 0.88, 18.17], [0.82, 6.25, 18.437], [5.267, 6.201, 22.439], [6.382, 4.451, 22.149], [7.852, 7.95, 23.541], [2.533, 9.616, 19.797], [6.154, 2.514, 18.349], [3.858, 0.951, 21.961], [1.032, 9.773, 16.533], [6.706, 6.201, 23.964], [3.899, 9.703, 23.918], [8.851, 8.082, 19.765], [3.857, 7.955, 21.962], [3.862, 7.985, 19.816], [7.855, 0.951, 23.538], [1.134, 0.95, 22.157], [0.021, 9.698, 22.442], [2.531, 2.65, 20.198], [8.841, 4.53, 19.926], [2.245, 1.102, 18.278], [5.268, 2.7, 22.44], [7.628, 3.627, 17.035], [10.356, 6.128, 20.276], [10.169, 1.044, 18.339], [1.132, 4.451, 22.161], [1.458, 6.198, 23.979], [3.901, 6.201, 23.915], [10.191, 9.779, 20.253], [6.706, 9.701, 23.967], [6.995, 7.739, 14.458], [2.488, 7.152, 18.692], [9.103, 4.457, 21.956], [3.854, 4.455, 21.959], [9.147, 6.2, 23.92], [10.219, 2.739, 20.31], [1.134, 7.945, 22.16], [6.289, 9.749, 18.616], [5.267, 9.702, 22.443], [9.633, 3.559, 16.312], [7.693, 2.883, 19.726], [6.383, 7.952, 22.15], [5.806, 8.395, 14.937], [7.806, 8.501, 17.975], [5.892, 9.389, 15.78], [9.115, 8.522, 12.402], [7.266, 2.627, 16.046], [5.918, 6.352, 12.836], [0.921, 2.872, 16.616], [6.572, 6.348, 17.21], [7.051, 6.765, 13.452], [10.343, 8.032, 18.378], [8.991, 9.925, 15.836], [9.736, 5.111, 15.147], [3.201, 0.247, 15.18], [10.494, 6.242, 15.354], [3.079, 4.384, 16.099], [4.601, 7.734, 14.581], [8.396, 2.198, 15.367], [7.657, 9.744, 20.16]]}, "structure_after_r2SCAN": {"cell_angstrom": [10.5, 10.5, 29.0], "elements": "O O O O O Si Si O O O O O O O Si O O Si O O O Si Si Si Si O O Si O O O Si O Si O O O O O O O Si O O O Si O Si O O Si Si O O Si O Si O O Si Si O O O Si O Si O O Si O Si O O O O Hf Hf O Hf Hf O O O O O O O O Hf O O Hf Hf O Hf O Hf Hf O O O Hf O Hf Hf O Hf O Hf O O O O Hf O Hf Hf O Hf O Hf O Hf O O O O O O O O O O O O O O O Hf Hf Hf O O B O O O B O O Ra B O Ra O Ra B Ra O O O", "tags": "000100001100000111100001011101001111100100100110101111101101001110011110211212212211111222212122211111211222112122121222111211122212112221212112111111111111111111", "positions_angstrom": [[8.595, 2.858, 5.021], [7.49, 2.323, 7.331], [4.572, 2.184, 7.615], [3.588, 5.41, 13.771], [8.938, 7.068, 8.272], [7.246, 3.088, 5.922], [4.482, 1.883, 6.026], [7.182, 4.684, 6.204], [10.005, 4.094, 11.306], [5.151, 10.287, 9.629], [0.291, 10.341, 7.685], [3.583, 8.041, 5.569], [9.866, 8.601, 5.979], [5.073, 6.066, 6.133], [10.054, 2.414, 5.623], [1.208, 5.625, 9.723], [2.037, 4.443, 11.93], [4.029, 2.71, 9.038], [5.59, 1.392, 11.893], [5.875, 2.416, 5.342], [7.478, 7.368, 6.171], [3.532, 6.531, 6.173], [8.811, 2.454, 8.253], [4.273, 6.797, 13.279], [6.568, 6.095, 6.708], [8.634, 3.715, 9.177], [3.111, 1.337, 9.368], [5.791, 2.904, 11.375], [2.935, 6.519, 7.694], [5.453, 2.827, 9.812], [10.207, 0.818, 5.285], [3.209, 9.513, 6.157], [2.924, 2.876, 13.937], [9.537, 7.088, 12.985], [4.709, 8.122, 18.246], [2.402, 9.792, 13.032], [9.029, 1.157, 9.169], [2.65, 5.409, 5.359], [6.499, 6.269, 8.329], [7.339, 3.42, 11.542], [4.184, 0.282, 5.781], [2.167, 3.931, 5.9], [3.449, 4.243, 9.345], [8.343, 9.506, 7.798], [10.048, 2.59, 7.233], [7.719, 6.73, 9.307], [4.688, 3.819, 12.106], [9.527, 10.202, 8.695], [8.102, 5.714, 10.472], [0.786, 3.398, 5.197], [3.28, 3.999, 12.893], [3.252, 9.086, 11.934], [9.687, 9.395, 10.081], [2.828, 9.363, 10.367], [0.766, 5.136, 11.246], [2.064, 4.099, 7.535], [3.54, 10.216, 9.192], [3.344, 7.437, 12.146], [1.741, 9.798, 5.561], [8.499, 4.178, 10.702], [8.673, 8.107, 7.003], [3.147, 9.31, 7.759], [8.127, 6.271, 13.086], [4.889, 9.434, 12.071], [5.75, 10.449, 11.161], [3.262, 2.797, 5.496], [2.335, 5.307, 8.605], [7.414, 8.033, 10.208], [7.366, 10.244, 11.307], [8.395, 9.046, 11.006], [0.179, 6.424, 12.062], [0.245, 10.005, 6.095], [3.544, 2.611, 23.924], [4.582, 4.081, 18.164], [5.655, 2.183, 16.165], [1.103, 2.61, 23.984], [8.486, 0.894, 19.832], [2.252, 4.36, 23.559], [8.752, 7.859, 21.97], [0.668, 9.799, 18.435], [-0.336, 6.109, 22.46], [8.793, 9.615, 23.92], [4.377, 6.042, 20.313], [1.774, 4.444, 18.666], [10.134, 7.263, 14.503], [4.724, 9.674, 20.334], [4.727, 2.565, 20.254], [8.792, 2.614, 23.922], [6.351, 2.612, 23.977], [2.251, 0.859, 23.558], [6.032, 0.862, 22.159], [7.52, 6.112, 19.584], [7.498, 4.361, 23.551], [3.469, 4.225, 19.851], [1.102, 9.608, 23.983], [-0.335, 2.611, 22.454], [8.755, 0.868, 21.966], [0.747, 2.59, 18.747], [3.282, 0.808, 19.843], [9.62, 4.347, 18.19], [0.657, 6.15, 16.385], [4.609, 0.787, 18.292], [2.251, 7.858, 23.56], [7.189, 0.81, 18.178], [0.504, 6.148, 18.446], [4.913, 6.112, 22.45], [6.028, 4.362, 22.16], [7.499, 7.861, 23.552], [2.229, 9.525, 19.777], [5.827, 2.436, 18.363], [3.504, 0.862, 21.972], [0.791, 9.648, 16.551], [6.352, 6.112, 23.976], [3.545, 9.614, 23.93], [8.52, 7.987, 19.751], [3.503, 7.866, 21.973], [3.556, 7.905, 19.826], [7.501, 0.862, 23.55], [0.78, 0.861, 22.168], [-0.333, 9.609, 22.453], [2.201, 2.558, 20.208], [8.519, 4.449, 19.937], [1.929, 1.023, 18.287], [4.914, 2.611, 22.451], [7.282, 3.587, 17.046], [10.035, 6.014, 20.292], [9.847, 0.944, 18.343], [0.778, 4.362, 22.173], [1.104, 6.109, 23.99], [3.547, 6.112, 23.926], [9.858, 9.694, 20.272], [6.352, 9.612, 23.978], [6.88, 7.722, 14.506], [2.158, 7.022, 18.799], [8.749, 4.368, 21.967], [3.5, 4.366, 21.97], [8.793, 6.111, 23.931], [9.893, 2.648, 20.32], [0.78, 7.856, 22.171], [5.988, 9.658, 18.587], [4.913, 9.612, 22.454], [9.304, 3.51, 16.314], [7.364, 2.809, 19.735], [6.029, 7.863, 22.161], [5.685, 8.378, 14.988], [7.486, 8.381, 17.999], [5.781, 9.363, 15.845], [9.059, 8.535, 12.41], [6.922, 2.581, 16.066], [5.799, 6.448, 12.797], [0.574, 2.803, 16.612], [6.169, 6.228, 17.281], [6.932, 6.813, 13.441], [10.034, 7.932, 18.392], [8.694, 9.833, 15.757], [9.445, 5.087, 15.168], [3.058, 0.212, 15.314], [10.266, 6.176, 15.368], [2.807, 4.275, 16.107], [4.479, 7.757, 14.608], [8.047, 2.147, 15.388], [7.33, 9.656, 20.16]]}, "run_times": ["melt and quench of 2 cells with the learned potential PET-MAD, 64 runs (162 atoms): 3,363 to 5,382 s each on 4 vCPUs (AMD EPYC).", "r²SCAN relaxation, 128 runs (162 atoms): 277 to 1,927 s each on 16 vCPUs (AMD EPYC, Intel Xeon).", "HSE06 single point, 4 runs (162 atoms): 402 to 919 s each on 16 vCPUs (AMD EPYC, Intel Xeon)."]}